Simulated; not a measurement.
{"formula": "CuAl6(PO4)4(OH)8·4H2O", "space_group": "P-1", "property": "orbital make-up of the electronic states", "method": {"name": "r²SCAN+U (U = 3 eV on Cu), with Löwdin's projections of the states", "program": "our DFT code", "known_error": "In our tests on eleven compounds of Cr to Ni, VASP's U, which acts on other orbitals than our DFT code's, gave the d states 1 to 9 points more of the valence edge, in one made the lowest empty state another band's, and moved the d states' centre up by up to 0.4 eV and the anion's p down by up to 0.6 in the five where those were compared, while another choice of orbitals often changes a share by 10 to 60% of itself."}, "notes": ["Our DFT code projects the states on free atoms' orbitals, made orthogonal by Löwdin's method, and our own script averages over energy, so counts and shares are approximate.", "A shell's centre is the mean energy of the middle 80% of its filled states, over all its element's atoms, and its marks are the means around their 10% and 90% points. Its count includes its share of the bonds, so a formally empty shell has one too.", "What a shell has below the lowest energy that is counted, as in the 2s bands of N, O and F, is left out, so its count can be short.", "Energies are from the valence-band top, and states are counted down to −12 eV. A shell may have gaps between its marks, so its centre is a mean and needn't be a level. Weight in a distant band can pull a mark far out, and the centre too.", "The U lowers the filled states of the shell that it acts on and raises the empty ones, so these figures depend on its size.", "The shares of the highest filled and the lowest empty state are means over any states that are degenerate with them. Those within 0.3 eV can differ, since a flatter band nearby can outweigh that state.", "The rest of the states lies in shells that aren't named, such as most elements' outer s, or in no orbital, as between the atoms. Most metals' empty p shells aren't projected on, so their neighbours' counts and shares take in part of that weight.", "The remaining notes are on the crystal's structure and ground state.", "In our tests on ten oxides and oxychlorides of divalent Cu, the gap in r²SCAN with a U missed measured ones by 0.4 eV on average, and was from 1.0 too narrow to 0.4 too wide.", "r²SCAN+U can choose the wrong magnetic order, or give one to a crystal that really has none."], "caution": "The crystal's structure or ground state is in some doubt; see the notes after the results.", "structure": {"cell": {"a": 7.403, "b": 7.625, "c": 9.886, "alpha": 68.37, "beta": 69.69, "gamma": 65.15}, "sites": [["Cu", "1a", 0, 0, 0], ["Al", "2i", 0.2446, 0.5019, 0.2429], ["Al", "2i", 0.2446, 0.8155, 0.7262], ["Al", "2i", 0.2866, 0.1751, 0.7514], ["H", "2i", 0.0131, 0.6567, 0.0838], ["H", "2i", 0.1464, 0.1509, 0.1772], ["H", "2i", 0.1296, 0.9337, 0.2595], ["H", "2i", 0.175, 0.1641, 0.5437], ["H", "2i", 0.3501, 0.8833, 0.4073], ["H", "2i", 0.3462, 0.8152, 0.9503], ["H", "2i", 0.4052, 0.0839, 0.3317], ["H", "2i", 0.4296, 0.3011, 0.4291], ["P", "2i", 0.1595, 0.6131, 0.5406], ["P", "2i", 0.3499, 0.3854, 0.9434], ["O", "2i", 0.0119, 0.7201, 0.1534], ["O", "2i", 0.0623, 0.0677, 0.2012], ["O", "2i", 0.0659, 0.3648, 0.387], ["O", "2i", 0.1981, 0.6565, 0.3704], ["O", "2i", 0.2148, 0.5898, 0.8665], ["O", "2i", 0.2132, 0.7721, 0.5655], ["O", "2i", 0.2349, 0.0752, 0.6278], ["O", "2i", 0.2651, 0.9143, 0.8767], ["O", "2i", 0.2716, 0.3557, 0.1136], ["O", "2i", 0.2993, 0.4031, 0.6044], ["O", "2i", 0.3293, 0.2204, 0.9043], ["O", "2i", 0.4248, 0.9565, 0.3156], ["O", "2i", 0.4237, 0.6321, 0.0984], ["O", "2i", 0.4646, 0.2921, 0.3269]], "relaxed_in": "r²SCAN+U (U = 3 eV on Cu)", "starting_structure": "a calculated one from the Materials Project"}, "values": {"filled_shells": {"Cu 3d": {"electrons_per_atom": 9.2, "centre_eV": -3.2, "lower_mark_eV": -5.5, "upper_mark_eV": -1.4}, "Al 3p": {"electrons_per_atom": 0.7, "centre_eV": -4.88, "lower_mark_eV": -7.7, "upper_mark_eV": -2.4}, "H 1s": {"electrons_per_atom": 0.4, "centre_eV": -6.66, "lower_mark_eV": -8.2, "upper_mark_eV": -4.1}, "P 3p": {"electrons_per_atom": 1.1, "centre_eV": -5.16, "lower_mark_eV": -6.7, "upper_mark_eV": -2.6}, "O 2p": {"electrons_per_atom": 5.1, "centre_eV": -3.2, "lower_mark_eV": -7.1, "upper_mark_eV": -0.6}}, "shares_within_0.3_eV_of_the_valence_band_top_percent": {"O 2p": 97, "Cu 3d": 1, "the rest": 1}, "shares_within_0.3_eV_of_the_conduction_band_bottom_percent": {"Cu 3d": 67, "O 2p": 27, "Al 3p": 1, "the rest": 5}, "shares_of_the_highest_filled_state_percent": {"O 2p": 98, "the rest": 1}, "shares_of_the_lowest_empty_state_percent": {"Cu 3d": 68, "O 2p": 27, "Al 3p": 1, "the rest": 5}, "other_spins_edge_below_the_valence_band_top_eV": 0.0, "other_spins_edge_above_the_conduction_band_bottom_eV": 3.7, "top_and_bottom_have_opposite_spins": false}, "ground_state": {"method": "r²SCAN+U", "program": "our DFT code", "energy_above_hull_meV_per_atom": 0, "magnetic_order": "ferromagnetic", "kind_of_order_is_decided_in_this_method": false}, "notes_on_the_results": {"notes": ["The remaining notes are on the crystal's structure and ground state.", "Learned potentials relaxed some other structures of this formula and put them higher, and DFT didn't calculate them, so one may still be lower.", "The magnetic order is undecided, since the lowest states are too close to rank with confidence. The spins lie 7.4 Å or more apart and hardly couple, so they would be paramagnetic at all but the lowest temperatures.", "The electrons with a U may settle in several states, and this is the lowest that a search found in this cell."]}, "run_times": {"this_property": ["Our DFT code, r²SCAN+U single point with density of states (55 atoms, 48 k-points, 567-point k-mesh for the density of states, spin-polarised): 5.2 min on 16 vCPUs (AMD EPYC)."]}}